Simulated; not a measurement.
{"series": "abstraction by a radical, as the face changes (reaction: NH₂(g) + H* → NH₃(g); crystal: AlN; cover of the other sites: H)", "what_changes": "the face", "about": "These values are gathered from the members' own records, and the series may have further members that aren't given here. A pair of members is compared in the methods that have both. The methods disagree on it if two put it in opposite orders, each by more than any stated margin, and it's otherwise too close to tell if one is within that margin. Signs are counted likewise. A percentage is null where the mean size is within the margin. Agreement between methods doesn't show that they're right.", "quantities": [{"quantity": "the largest rise on the whole way from the reactants to the products, any desorption included, in eV", "methods_and_checks": ["Plane-wave PAW DFT on slabs in the DFT code, with no zero-point terms. A learned potential proposed the structures, r²SCAN+rVV10 converged them, and any other method is a single point on those. This sort of step missed our check against measurements. Against 3 measured activation energies for an H atom to take hydrogen from silicon or diamond, with zero-point terms added and the lowest of our mechanisms for each, r²SCAN+rVV10 was off by 0.15 eV on average (131% of their mean size), and too low in each. Most of that error is diamond's, as silicon has almost no barrier. RPBE has no dispersion term, so can put a state that dispersion binds, as it does a large adsorbed molecule, far too high. The methods' agreement is therefore also counted without it."], "members": [{"member": "(0001), at a surface Al atom, with one top atom in four uncovered", "note": "No saddle was found.", "r²SCAN+rVV10": 2.67, "HSE06-D3(BJ)": 2.67, "rev-vdW-DF2": 2.43, "RPBE": 1.91}, {"member": "(0001)-2×2 with N adatoms, at a surface N adatom", "note": "No saddle was found. Its own record lists a doubt. It counts from the gas bound at another site.", "r²SCAN+rVV10": 2.27, "HSE06-D3(BJ)": 2.25, "rev-vdW-DF2": 2.17, "RPBE": 1.65, "ωB97M-V": 2.17}], "agreement": {"margin": 0.03, "all methods but RPBE": {"on_each_member's_sign": {"agree": 2, "disagree": 0}, "on_each_pair's_order": {"agree": 1, "disagree": 0}}, "all methods": {"on_each_member's_sign": {"agree": 2, "disagree": 0}, "on_each_pair's_order": {"agree": 1, "disagree": 0}}, "HSE06-D3(BJ) against r²SCAN+rVV10": {"on_each_member's_sign": {"agree": 2, "disagree": 0}, "on_each_pair's_order": {"agree": 1, "disagree": 0}, "mean_difference": -0.01, "mean_absolute_difference_as_percent_of_the_mean_size": 0.4, "mean_absolute_difference_in_changes_between_members_as_percent_of_their_mean_size": 5.0}, "rev-vdW-DF2 against r²SCAN+rVV10": {"on_each_member's_sign": {"agree": 2, "disagree": 0}, "on_each_pair's_order": {"agree": 1, "disagree": 0}, "mean_difference": -0.17, "mean_absolute_difference_as_percent_of_the_mean_size": 6.9, "mean_absolute_difference_in_changes_between_members_as_percent_of_their_mean_size": 35.0}, "RPBE against r²SCAN+rVV10": {"on_each_member's_sign": {"agree": 2, "disagree": 0}, "on_each_pair's_order": {"agree": 1, "disagree": 0}, "mean_difference": -0.69, "mean_absolute_difference_as_percent_of_the_mean_size": 27.9, "mean_absolute_difference_in_changes_between_members_as_percent_of_their_mean_size": 35.0}}}, {"quantity": "the adsorption energy, in eV", "methods_and_checks": ["Plane-wave PAW DFT on slabs in the DFT code, with no zero-point terms. A learned potential proposed the structures, r²SCAN+rVV10 converged them, and any other method is a single point on those. This sort of step missed our check against measurements. Against 3 measured activation energies for an H atom to take hydrogen from silicon or diamond, with zero-point terms added and the lowest of our mechanisms for each, r²SCAN+rVV10 was off by 0.15 eV on average (131% of their mean size), and too low in each. Most of that error is diamond's, as silicon has almost no barrier. RPBE has no dispersion term, so can put a state that dispersion binds, as it does a large adsorbed molecule, far too high. The methods' agreement is therefore also counted without it."], "members": [{"member": "(0001), at a surface Al atom, with one top atom in four uncovered", "r²SCAN+rVV10": -2.53, "HSE06-D3(BJ)": -2.42, "rev-vdW-DF2": -2.5, "RPBE": -1.94}, {"member": "(0001)-2×2 with N adatoms, at a surface N adatom", "note": "Its own record lists a doubt. In its adsorbed state the surface is already a radical, so the gas has begun to react.", "r²SCAN+rVV10": -1.99, "HSE06-D3(BJ)": -1.93, "rev-vdW-DF2": -2.02, "RPBE": -1.5, "ωB97M-V": -1.83}], "agreement": {"margin": 0.03, "all methods but RPBE": {"on_each_member's_sign": {"agree": 2, "disagree": 0}, "on_each_pair's_order": {"agree": 1, "disagree": 0}}, "all methods": {"on_each_member's_sign": {"agree": 2, "disagree": 0}, "on_each_pair's_order": {"agree": 1, "disagree": 0}}, "HSE06-D3(BJ) against r²SCAN+rVV10": {"on_each_member's_sign": {"agree": 2, "disagree": 0}, "on_each_pair's_order": {"agree": 1, "disagree": 0}, "mean_difference": 0.085, "mean_absolute_difference_as_percent_of_the_mean_size": 3.8, "mean_absolute_difference_in_changes_between_members_as_percent_of_their_mean_size": 9.3}, "rev-vdW-DF2 against r²SCAN+rVV10": {"on_each_member's_sign": {"agree": 2, "disagree": 0}, "on_each_pair's_order": {"agree": 1, "disagree": 0}, "mean_difference": 0.0, "mean_absolute_difference_as_percent_of_the_mean_size": 1.3, "mean_absolute_difference_in_changes_between_members_as_percent_of_their_mean_size": 11.1}, "RPBE against r²SCAN+rVV10": {"on_each_member's_sign": {"agree": 2, "disagree": 0}, "on_each_pair's_order": {"agree": 1, "disagree": 0}, "mean_difference": 0.54, "mean_absolute_difference_as_percent_of_the_mean_size": 23.9, "mean_absolute_difference_in_changes_between_members_as_percent_of_their_mean_size": 18.5}}}, {"quantity": "the reaction energy, in eV", "methods_and_checks": ["Plane-wave PAW DFT on slabs in the DFT code, with no zero-point terms. A learned potential proposed the structures, r²SCAN+rVV10 converged them, and any other method is a single point on those. This sort of step missed our check against measurements. Against 3 measured activation energies for an H atom to take hydrogen from silicon or diamond, with zero-point terms added and the lowest of our mechanisms for each, r²SCAN+rVV10 was off by 0.15 eV on average (131% of their mean size), and too low in each. Most of that error is diamond's, as silicon has almost no barrier. RPBE has no dispersion term, so can put a state that dispersion binds, as it does a large adsorbed molecule, far too high. The methods' agreement is therefore also counted without it."], "members": [{"member": "(0001), at a surface Al atom, with one top atom in four uncovered", "r²SCAN+rVV10": -1.09, "HSE06-D3(BJ)": -1.12, "rev-vdW-DF2": -1.25, "RPBE": -1.26}, {"member": "(0001)-2×2 with N adatoms, at a surface N adatom", "note": "Its own record lists a doubt.", "r²SCAN+rVV10": 0.28, "HSE06-D3(BJ)": 0.32, "rev-vdW-DF2": 0.16, "RPBE": 0.15, "ωB97M-V": 0.35}], "agreement": {"margin": 0.03, "all methods but RPBE": {"on_each_member's_sign": {"agree": 2, "disagree": 0}, "on_each_pair's_order": {"agree": 1, "disagree": 0}}, "all methods": {"on_each_member's_sign": {"agree": 2, "disagree": 0}, "on_each_pair's_order": {"agree": 1, "disagree": 0}}, "HSE06-D3(BJ) against r²SCAN+rVV10": {"on_each_member's_sign": {"agree": 2, "disagree": 0}, "on_each_pair's_order": {"agree": 1, "disagree": 0}, "mean_difference": 0.005, "mean_absolute_difference_as_percent_of_the_mean_size": 5.1, "mean_absolute_difference_in_changes_between_members_as_percent_of_their_mean_size": 5.1}, "rev-vdW-DF2 against r²SCAN+rVV10": {"on_each_member's_sign": {"agree": 2, "disagree": 0}, "on_each_pair's_order": {"agree": 1, "disagree": 0}, "mean_difference": -0.14, "mean_absolute_difference_as_percent_of_the_mean_size": 20.4, "mean_absolute_difference_in_changes_between_members_as_percent_of_their_mean_size": 2.9}, "RPBE against r²SCAN+rVV10": {"on_each_member's_sign": {"agree": 2, "disagree": 0}, "on_each_pair's_order": {"agree": 1, "disagree": 0}, "mean_difference": -0.15, "mean_absolute_difference_as_percent_of_the_mean_size": 21.9, "mean_absolute_difference_in_changes_between_members_as_percent_of_their_mean_size": 2.9}}}]}